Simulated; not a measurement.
{"title": "I• breaking the Ge–Ge back bond of (*Ge)₂GeI₂, on Ge(111), with one H on each top Ge atom (after 1 HI)", "sort": "a radical's attack on a back bond", "process": "chemical etching, by neutral molecules or atoms in a vacuum, with no ions, light or solvent", "equation": "(*Ge)₂GeI₂ + I(g) → (*Ge)GeI₃ + *Ge•", "notation": "A star marks an atom that is bound to the rest of the solid, a dot a dangling bond, and (g) one molecule or atom in the gas.", "surface": "Ge(111), with one H on each top Ge atom. On the reacting Ge atom, I took the place of H. The surface had already been through (*Ge)₃GeI + HI(g) → (*Ge)₂GeI₂ + *GeH. Each earlier step gave the lowest such product that a search found, whatever its barrier.", "molecules": ["I, iodine atom"], "series": [{"series": "A radical breaks one of a surface atom's bonds (the etchant: I; the atom's end groups: I₂; the atom's bonds to the solid: 2; the atom that the radical attacks: the reacting one; the earlier steps: 1 × HI; the kind of bond: one to the solid)", "what_changes": "the surface and its site, and where an atom has unlike bonds the one that breaks", "here": "Ge(111), with one H on each top Ge atom; site 1; (*Ge)₂GeI₂; bond to *Ge (a back bond)"}, {"series": "A radical breaks one of a surface atom's bonds (the etchant: I; the surface: Ge(111), with one H on each top Ge atom; the site: 1; the atom's end groups at first: I; the atom that the radical attacks: the reacting one; the kind of bond: one to the solid; the earlier steps' gas: HI)", "what_changes": "the number of earlier steps on that atom", "here": "1, (*Ge)₂GeI₂, bond to *Ge (a back bond)"}, {"series": "A radical breaks one of a surface atom's bonds (the etchant: X; the surface: Ge(111), with one H on each top Ge atom; the site: 1; the bond: to *Ge (a back bond); the atom's end groups: X₂; the atom's bonds to the solid: 2; the atom that the radical attacks: the reacting one; the earlier steps: 1 × HX)", "what_changes": "the halogen X", "here": "I"}], "method": {"slab": "The slab was cut from the bulk crystal, with 3 bilayers and an H-capped back. The lowest bilayer and its H are held. For this record DFT relaxed all but the 27 held atoms of the slab's 74 (Ge₅₄H₁₈I₂), in a periodic cell of 12.00 by 12.00 Å at 120° (1.25 nm²) that is 27.5 Å high.", "dft": "Plane-wave PAW DFT, with a cutoff of 510 eV (around which the plane waves fade out), a 2×2 mesh of k-points shifted from Γ by 0.5 and 0.5 of a step, Gaussian smearing of 0.01 eV and a dipole correction. Each gas is one molecule in a box, at the same cutoff. Structures were converged on r²SCAN+rVV10's own forces, to 0.03 eV/Å unless a doubt says otherwise, by our optimiser, in which a learned potential only chooses the next point. Each energy is then a single point with a search for lower electronic states, magnetic ones included. The values in HSE06-D3(BJ), rev-vdW-DF2 and RPBE are such single points on r²SCAN+rVV10's structures, and not those methods' own minima or saddles. RPBE has no dispersion term, so can put a state that dispersion binds, as it does a large adsorbed molecule, far too high.", "search": "Paths were searched with the potential PET-MAD (PET-MAD-S 1.6, learned from r²SCAN without spin), with D3(BJ) added. From 2 choices of reacting atoms it relaxed 80 poses with the bonds half made, tried to climb from 7 of them to saddles, and drove the bonds from 26 other starts, and found 0 paths. One of the lowest paths was then tried in DFT. Each saddle has a negative curvature in DFT, and was followed down on both sides. A lower path, or another reaction altogether, may exist. Any barrier between the gas and the path's start wasn't searched for in DFT. Beside those counts, a second search from 28 new starts, with another learned potential, offered DFT one further path. The path that is given came from it. Paths that begin after some other reaction were refused. That was so for 2 of the first search's tries, so another reaction may come first. The lowest product was also sought by a second search, from new starts. Products with no other broken bond were also sought from every side of the bond. In a further try DFT led the etchant to the bond along 5 open lines, which PET-MAD had helped to choose. On a line, one of the etchant's atoms was held near points 0.2 Å apart while the rest relaxed roughly, and was then let go. Saddles were sought freely from the humps of any line that ended as asked. Of 5 starts, 5 gave the step's new bonds with no other change, and none took the etchant to another atom or bond. That gave no sound path that is over 0.1 eV lower. The adsorbed complex was relaxed from a minimum that this try or an earlier search had met.", "clusters": "A value “on a cluster” is the slab's in HSE06-D3(BJ), plus the named method's less HSE06-D3(BJ)'s on H12Ge6I3, which is cut from each structure around the reacting atoms, with H on its 10 cut bonds. A gas is its own cluster. Those runs are the DFT code's, all-electron and scalar-relativistic, with the functionals in x2c-TZVPPall with added diffuse functions, and with no counterpoise correction. Whatever the cluster leaves out, such as most of a molecule's binding by dispersion, stays the hybrid's. The lowest product has a cluster of its own, around its reacting atoms and any other changed bonds, which is cut from the surface before the step too. No test of that cut is given.", "zero_point_terms": "They are harmonic, from the vibrations of 11 atoms at and around the reacting bonds, with all the others held.", "warnings": "The optimiser's points go through the program's interface for dynamics, which can warn of a trajectory's energy whenever the search jumps to an unrelated structure. A real change of electronic state at a given structure shows against its single point, and is then listed as a doubt."}, "known_errors": ["For five abstractions of H from silanes and germane by H or Br atoms in the gas, whose measured activation energies are 0.03 to 0.22 eV, r²SCAN+rVV10 and HSE06-D3(BJ) gave no barrier, and CCSD(T) on r²SCAN+rVV10's paths was 67% too low, so all missed our mark. The highest step of one atom's removal didn't predict the measured activation energies of eight whole etches of Si and SiO₂, and missed our mark. Three of those, all by halogens or their atoms, had a stage for which no path to a stable product was found, and the other five were off by 0.8 eV on average (about 80%).", "In a random 44 steps with a whole barrier, a harder search from another seed moved that by a mean 0.04 eV (3%), and lowered no highest saddle by over 0.05 eV, but in two it found only a barrier 0.3 or 0.5 eV (5 or 48%) higher. Of eight with a partial or stray path, it lowered one by 1.05 eV (75% of those barriers' mean). Of 11 with no barrier, it gave a saddle in one. ", "Energies are electronic ones, extrapolated to no smearing, with no zero-point, thermal or entropy terms and no spin–orbit coupling. They hold for this slab and coverage, and the slab's size wasn't varied for this case.", "A surface that earlier steps prepared may not be in its lowest form. ", "A radical's barrier depends on the side from which it comes, and even a harder search can miss the best side. "], "doubts": ["Semilocal DFT spreads an unpaired electron too widely, which usually lowers a radical's barriers, and can remove them.", "Spin–orbit coupling is left out. It lowers a free halogen atom more than a bound one, so energies from the gas are too low, slightly for Cl and most for I.", "Some of these results are doubtful; see the notes after them."], "reacting_bonds": {"mechanism_searched": "The radical binds to the reacting Ge atom, and the bond parts. An attack on the bond's other atom is another step.", "site_and_mechanism": "directly", "bonds_to_form": ["Ge46–I75"], "bonds_to_break": ["Ge46–Ge39"]}, "outcome": "One saddle was found on the path.", "values": [{"quantity": "barrier", "definition": "The energy of the saddle less that of the adsorbed complex. The path itself starts 0.12 eV above the latter, and no barrier between those two was calculated.", "eV": {"r²SCAN+rVV10": 0.39, "HSE06-D3(BJ)": 0.54, "rev-vdW-DF2": 0.18, "RPBE": 0.37, "ωB97M-V on a cluster": null}, "agreement": "The slab's 3 methods with dispersion span 0.36 eV, or 92% of r²SCAN+rVV10's value.", "zero_point_term_to_add_eV": {"r²SCAN+rVV10": -0.02}}, {"quantity": "saddle's energy from the gas", "definition": "The energy of the saddle less that of the reactants apart. It's negative where the saddle lies below the gas's level.", "eV": {"r²SCAN+rVV10": -0.3, "HSE06-D3(BJ)": -0.21, "rev-vdW-DF2": -0.56, "RPBE": 0.06, "ωB97M-V on a cluster": null}, "agreement": "The slab's 3 methods with dispersion agree on the sign, and span 0.35 eV, or 117% of r²SCAN+rVV10's value. RPBE, without dispersion, has the opposite sign to r²SCAN+rVV10.", "zero_point_term_to_add_eV": {"r²SCAN+rVV10": -0.01}}, {"quantity": "reverse barrier", "definition": "The energy of the saddle less that of the path's end.", "eV": {"r²SCAN+rVV10": 0.32, "HSE06-D3(BJ)": 0.37, "rev-vdW-DF2": 0.42, "RPBE": 0.65, "ωB97M-V on a cluster": null}, "agreement": "The slab's 3 methods with dispersion span 0.10 eV, or 31% of r²SCAN+rVV10's value.", "zero_point_term_to_add_eV": {"r²SCAN+rVV10": -0.01}}, {"quantity": "adsorption energy", "definition": "The energy of the adsorbed complex less that of the reactants apart. It's negative where the gas binds, before it reacts. Only places near the reacting sites were searched.", "eV": {"r²SCAN+rVV10": -0.69, "HSE06-D3(BJ)": -0.75, "rev-vdW-DF2": -0.74, "RPBE": -0.31, "ωB97M-V on a cluster": -0.55}, "agreement": "The slab's 3 methods with dispersion agree on the sign, and span 0.06 eV, or 9% of r²SCAN+rVV10's value. RPBE, without dispersion, has the same sign as r²SCAN+rVV10.", "zero_point_term_to_add_eV": {"r²SCAN+rVV10": 0.01}}, {"quantity": "reaction energy", "definition": "The energy of the path's end less that of the reactants apart. It's negative where the step releases energy. The product is the minimum in which this path ends, and may not be the lowest.", "eV": {"r²SCAN+rVV10": -0.62, "HSE06-D3(BJ)": -0.58, "rev-vdW-DF2": -0.99, "RPBE": -0.58, "ωB97M-V on a cluster": null}, "agreement": "The slab's 3 methods with dispersion agree on the sign, and span 0.41 eV, or 66% of r²SCAN+rVV10's value. RPBE, without dispersion, has the same sign as r²SCAN+rVV10.", "zero_point_term_to_add_eV": {"r²SCAN+rVV10": -0.01}}, {"quantity": "reaction energy to the lowest product found", "definition": "The same equation's energy, to the lowest product of a separate search over sites and conformers, which a learned potential proposed and DFT relaxed. No path to that product was calculated. This case's series take this value. Its route or site: directly. In it Ge40 is bonded to Ge49, Ge50 and Ge31; Ge46 is bonded to I75, I72, I73 and Ge39; I75 is bonded to Ge46.", "eV": {"r²SCAN+rVV10": -0.71, "HSE06-D3(BJ)": -0.7, "rev-vdW-DF2": -0.94, "RPBE": -0.6, "ωB97M-V on a cluster": -0.49}, "agreement": "The slab's 3 methods with dispersion agree on the sign, and span 0.24 eV, or 34% of r²SCAN+rVV10's value. RPBE, without dispersion, has the same sign as r²SCAN+rVV10."}], "notes": ["Where two minima follow each other on the path, the saddle between them wasn't located. They can differ in conformation or in bonding.", "Ge46–Ge39 parted between intermediate 1 and the path's end, along a rough scan that rose by 0.02 eV at most and stayed below the highest saddle.", "HSE06-D3(BJ)'s values, and those on a cluster that build on them, are less sure, since the program warned of the saddle (gap may close, unstable filling).", "In HSE06-D3(BJ) the atoms' moments differ much from r²SCAN+rVV10's in the path's end.", "ωB97M-V on a cluster gave no energy for the saddle and the path's end. A closed shell or a doublet on the cluster can't stand for the slab's spin."], "states": {"about": "All of these are r²SCAN+rVV10's, unless a key names another method. An atom's number is its place in the cell, and a bonded neighbour is any atom within about 1.3 times the sum of the covalent radii, which at a saddle can be a mere contact. Energies count from the surface before the step, with any arriving gas far away. An imaginary wavenumber is from DFT's curvature along a direction that the optimiser's model gave, so its size is a lower limit. Stiff vibrations are the harmonic ones above 1300 cm⁻¹, of the atoms around the reacting bonds alone. Bader's charges are left out where their basins were doubtful, and on a slab with covalent bonds between like atoms, where their signs can mislead. Löwdin's are on another scale, and are too positive by the electrons that their orbitals miss, as their mean shows. Atoms' moments are Hirshfeld's. A slab's gap and edges are those of the whole thin slab at its k-points, surface states and underside included, so they aren't the material's own. Those points omit Γ, so they can overstate even the slab's gap, and serve only to compare states. The dipole is the whole cell's, and is positive where its positive end is on top.", "in_order": [{"state": "the surface before the step", "is": "a minimum", "lengths_Å": {"Ge46–Ge39": 2.51}, "stiff_vibrations_per_cm": [2052, 2098], "bonded_neighbours_Å": {"Ge39": "Ge54 2.44, Ge48 2.44, Ge46 2.51, Ge30 2.51", "Ge46": "Ge40 2.51, Ge39 2.51, I73 2.58, I72 2.63"}, "loewdin_charges_e": {"Ge39": 0.01, "Ge46": 0.22, "mean of all atoms": 0.03}, "gap_eV": {"r²SCAN+rVV10": 1.03, "HSE06-D3(BJ)": 1.42}, "band_edges_from_the_vacuum_eV": {"r²SCAN+rVV10": {"highest_filled": -5.13, "lowest_empty": -4.1}, "HSE06-D3(BJ)": {"highest_filled": -5.31, "lowest_empty": -3.89}}, "dipole_e_Å": -0.3}, {"state": "the arriving gas", "is": "an atom of I", "bonded_neighbours_Å": {"I75": "none"}, "loewdin_charges_e": {"I75": 0.01, "mean of all atoms": 0.01}, "moments_muB": {"molecule": 1.0, "I75": 1.0}}, {"state": "the adsorbed complex", "is": "a minimum off the path, the lowest that was found with the gas whole, which may lie at another site", "energy_eV": -0.69, "lengths_Å": {"I75–I72": 3.21, "I75–H65": 3.05}, "stiff_vibrations_per_cm": [2083, 2111], "bonded_neighbours_Å": {"H65": "Ge48 1.53", "I72": "Ge46 2.72, I75 3.21", "I75": "I72 3.21"}, "loewdin_charges_e": {"H65": 0.0, "I72": 0.04, "I75": -0.26, "mean of all atoms": 0.03}, "moments_muB": {"cell": 1.0, "I75": 0.62, "I72": 0.31}, "gap_eV": {"r²SCAN+rVV10": 0.63, "HSE06-D3(BJ)": 1.02}, "dipole_e_Å": -0.59, "other_bonds_since_the_reactants": "I72–I75 formed"}, {"state": "the path's start", "is": "a minimum", "energy_eV": -0.58, "lengths_Å": {"Ge46–I75": 4.94, "Ge46–Ge39": 2.51}, "other_bonds_since_the_reactants": "I73–I75 formed"}, {"state": "the saddle", "is": "a saddle", "energy_eV": -0.3, "lengths_Å": {"Ge46–I75": 3.38, "Ge46–Ge39": 2.59}, "angles_deg": {"Ge39–Ge46–I75": 80}, "imaginary_wavenumber_per_cm": 80, "stiff_vibrations_per_cm": [2053, 2103], "bonded_neighbours_Å": {"Ge39": "Ge48 2.44, Ge54 2.46, Ge30 2.55, Ge46 2.59", "Ge46": "Ge40 2.56, Ge39 2.59, I72 2.60, I73 2.62", "I75": "none"}, "loewdin_charges_e": {"Ge39": 0.05, "Ge46": 0.24, "I75": -0.32, "mean of all atoms": 0.03}, "moments_muB": {"cell": 0.19, "I75": 0.29}, "gap_eV": {"r²SCAN+rVV10": 0.0, "HSE06-D3(BJ)": 0.01}, "dipole_e_Å": -0.74}, {"state": "intermediate 1", "is": "a minimum", "energy_eV": -0.56, "lengths_Å": {"Ge46–I75": 2.67, "Ge46–Ge39": 2.84}}, {"state": "the path's end", "is": "a minimum", "energy_eV": -0.62, "lengths_Å": {"Ge46–I75": 2.58, "Ge46–Ge39": 3.73}, "stiff_vibrations_per_cm": [2060, 2075], "bonded_neighbours_Å": {"Ge39": "Ge48 2.44, Ge54 2.45, Ge30 2.46", "Ge46": "I72 2.58, I75 2.58, I73 2.60, Ge40 2.74", "I75": "Ge46 2.58"}, "loewdin_charges_e": {"Ge39": -0.09, "Ge46": 0.25, "I75": -0.06, "mean of all atoms": 0.03}, "gap_eV": {"r²SCAN+rVV10": 0.0, "HSE06-D3(BJ)": 0.33}, "dipole_e_Å": -0.49}]}, "structures": {"about": "Positions in Å of the reacting groups and the atoms that hold them, with the vacuum along +z. The minima and saddles are r²SCAN+rVV10's. The slab is periodic in its plane, so two bonded atoms may be printed a cell apart.", "the path's start": "Ge30 4.02 4.66 11.72; Ge39 4.08 4.52 14.22; Ge40 6.11 8.07 14.23; Ge46 4.65 6.54 15.60; Ge48 6.10 3.30 14.83; Ge54 2.02 3.42 14.91; I72 6.08 5.72 17.63; I73 2.88 7.53 17.27; I75 1.05 5.36 18.76", "the saddle": "Ge30 4.00 4.67 11.78; Ge39 4.01 4.56 14.33; Ge40 6.11 8.02 14.24; Ge46 4.64 6.60 15.79; Ge48 6.07 3.35 14.84; Ge54 1.97 3.33 14.93; I72 6.18 5.68 17.68; I73 3.71 8.54 17.27; I75 2.14 5.33 17.67", "the path's end": "Ge30 4.00 4.61 11.72; Ge39 4.07 4.81 14.17; Ge40 6.12 8.11 14.36; Ge46 4.90 7.40 16.71; Ge48 5.98 3.44 14.82; Ge54 2.10 3.51 14.83; I72 6.42 5.84 18.10; I73 4.75 9.45 18.29; I75 2.62 6.39 17.33"}, "notes_on_the_results": {"doubts": ["In the saddle, intermediate 1 and the path's end the total moment doesn't fit the number of electrons, since levels are partly filled over the k-points. That is no true spin state of one reacting site."]}, "run_times": ["r²SCAN+rVV10 relaxation, with the learned potential PET-MAD choosing the steps, 13 runs (72 to 75 atoms): 49 to 4,883 s each on 16 vCPUs (AMD EPYC, Intel Xeon, Intel Xeon 6975P-C, Intel Xeon Platinum 8259CL).", "r²SCAN+rVV10 single point, with a search for lower electronic states, 17 runs (72 to 75 atoms): 155 to 677 s each on 16 vCPUs (AMD EPYC, AMD EPYC 9755, Intel Xeon, Intel Xeon 6975P-C, Intel Xeon Platinum 8259CL).", "search for the lowest product with the learned potential PET-MAD and D3(BJ), 2 runs (74 to 75 atoms): 132 to 216 s each on 16 vCPUs (AMD EPYC).", "r²SCAN+rVV10 relaxation of a molecule in the DFT code, with the learned potential PET-MAD choosing the steps, 2 runs (1 to 2 atoms): 13 to 49 s each on 8 vCPUs (AMD EPYC).", "r²SCAN+rVV10 single point of a molecule in the DFT code, with a search for lower electronic states, 2 runs (1 to 2 atoms): 13 to 74 s each on 8 vCPUs (AMD EPYC).", "relaxations with the learned potential PET-MAD and D3(BJ) (74 atoms): 116 s on 8 vCPUs (AMD EPYC).", "search for the step's paths with the learned potential PET-MAD and D3(BJ) (75 atoms): 2,488 s on 16 vCPUs (AMD EPYC).", "starts for a second search with the learned potential PET-MAD and D3(BJ) (75 atoms): 198 s on 8 vCPUs (AMD EPYC).", "searches for saddles and their ends with a learned potential, and not DFT (75 atoms): 49 s on one shared H100.", "single points on a second search's paths with the learned potential PET-MAD and D3(BJ) (75 atoms): 48 s on 4 vCPUs (AMD EPYC).", "r²SCAN+rVV10 search for saddles and their ends in the DFT code, with the learned potential PET-MAD choosing the steps (75 atoms): 2,803 s on 16 vCPUs (AMD EPYC).", "first guesses at the step's saddles with the learned potential PET-MAD and D3(BJ) (75 atoms): 290 s on 16 vCPUs (AMD EPYC).", "relaxations with a learned potential, and not DFT (75 atoms): 21 s on one shared H100.", "checks of the proposed structures with the learned potential PET-MAD and D3(BJ) (75 atoms): 23 s on 8 vCPUs (AMD EPYC).", "rev-vdW-DF2 single point, with a search for lower electronic states, 2 runs (74 to 75 atoms): 129 to 358 s each on 16 vCPUs (AMD EPYC, Intel Xeon).", "RPBE single point, with a search for lower electronic states, 2 runs (74 to 75 atoms): 148 to 156 s each on 16 vCPUs (Intel Xeon, Intel Xeon 6975P-C).", "HSE06-D3(BJ) single point, with a search for lower electronic states, 2 runs (74 to 75 atoms): 22 to 23 s each on one H100.", "rev-vdW-DF2 single point of a molecule in the DFT code, with a search for lower electronic states (1 atoms): 57 s on 8 vCPUs (AMD EPYC).", "RPBE single point of a molecule in the DFT code, with a search for lower electronic states (1 atoms): 26 s on 8 vCPUs (AMD EPYC).", "HSE06-D3(BJ) single point of a molecule in the DFT code, with a search for lower electronic states (1 atoms): 38 s on 8 vCPUs (AMD EPYC).", "rev-vdW-DF2 single points on 3 structures in the DFT code, with a search for lower electronic states, 2 runs (75 atoms): 859 to 1,243 s each on 16 vCPUs (Intel Xeon, Intel Xeon Platinum 8259CL).", "RPBE single points on 3 structures in the DFT code, with a search for lower electronic states, 2 runs (75 atoms): 566 to 751 s each on 16 vCPUs (AMD EPYC, AMD EPYC 9755).", "HSE06-D3(BJ) single points on 3 structures in the DFT code, with a search for lower electronic states, 2 runs (75 atoms): 120 to 148 s each on one H100.", "r²SCAN+rVV10 force constants by finite differences in the DFT code, 5 runs (74 to 75 atoms): 1,127 to 5,984 s each on 16 vCPUs (AMD EPYC, Intel Xeon, Intel Xeon 6975P-C).", "r²SCAN+rVV10 force constants by finite differences in the DFT code (1 atoms): 93 s on 8 vCPUs (AMD EPYC).", "search for open lines to the bond with the learned potential PET-MAD and D3(BJ) (75 atoms): 298 s on 16 vCPUs (AMD EPYC).", "r²SCAN+rVV10 search for a direct attack in the DFT code, with the learned potential PET-MAD choosing the steps, 5 runs (75 atoms): 3,455 to 5,698 s each on 16 vCPUs (AMD EPYC, AMD EPYC 9755).", "search for an intact product with the learned potential PET-MAD and D3(BJ) (75 atoms): 174 s on 16 vCPUs (Intel Xeon).", "single points of a molecule or a capped cluster in HSE06-D3(BJ), ωB97M-V, r²SCAN+rVV10, in a triple-zeta basis, in the DFT code, 5 runs (1 to 21 atoms): 7 to 210 s each on 8 vCPUs (AMD EPYC, AMD EPYC 9755)."]}